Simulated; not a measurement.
{"formula": "CsTl2Br2Cl", "space_group": "I4/mmm", "property": "spin–orbit splittings at the band edges", "method": {"name": "r²SCAN with spin–orbit coupling", "program": "dft", "known_error": "In our tests on 11 semiconductors with no atom heavier than tellurium, r²SCAN's split-off energies were typically 5% under the measured ones (in Carrier and Wei, arXiv:cond-mat/0403409), while its gaps are usually too narrow, and its spin splittings have had only one test against measurement (Sakano et al., arXiv:1205.3005)."}, "notes": ["The bands, and so the gap, were made self-consistent with spin–orbit coupling, with no atom moved.", "The crystal has an inversion, which with time reversal keeps every level twofold, so no band's spins are split.", "Coordinates of k are in the reciprocal axes of the conventional cell.", "The remaining notes are on the crystal's structure and ground state.", "Without spin–orbit coupling, the gap in r²SCAN+rVV10 of a halide of Tl or Pb is typically about 10% too narrow.", "With spin–orbit coupling a gap in r²SCAN+rVV10 is usually too narrow, so it needn't be nearer the real one than the gap without."], "structure": {"cell": {"a": 4.735, "c": 20.169}, "sites": [["Cs", "2a", 0, 0, 0], ["Tl", "4e", 0, 0, 0.3358], ["Br", "4e", 0, 0, 0.1762], ["Cl", "2b", 0, 0, 0.5]], "relaxed_in": "r²SCAN+rVV10", "starting_structure": "a calculated one, made by putting other elements into a structure from the Materials Project or the Crystallography Open Database and relaxing it with the learned potential PET-OMat"}, "values": {"r²SCAN_gap_without_the_coupling_eV": 3.14, "r²SCAN_gap_with_the_coupling_eV": 2.83, "valence_top_at": "near k = (0.51, 0, 0.01)", "conduction_bottom_at": "near k = (0.51, 0, 0.01)", "valence_spin_splitting_meV": 0, "valence_spin_splitting_coefficient_α_eV_Å": 0, "conduction_spin_splitting_meV": 0, "conduction_spin_splitting_coefficient_α_eV_Å": 0}, "ground_state": {"method": "r²SCAN+rVV10", "program": "dft", "energy_above_hull_meV_per_atom": 46, "magnetic_order": "none"}, "notes_on_the_results": {"notes": ["Without the coupling, neither edge is a threefold level that lies clear of the other bands, so no split-off energy is given."]}, "run_times": {"this_property": ["r²SCAN single point, 2 runs (6 atoms): 7 s (75 k-points) and 8 s (243 k-points) on 4 vCPUs (Intel Xeon).", "r²SCAN single point with band energies, 3 runs (6 atoms, 75 k-points): from 8 s (bands at 28 k-points) to 12 s (bands at 50 k-points) on 4 vCPUs (Intel Xeon), summing to 28 s.", "r²SCAN+SOC single point with band energies (6 atoms, 75 k-points, with a search for the band edges over many further k-points): 6 s on 16 vCPUs (Intel Xeon).", "Together these used 4.5 vCPU-minutes."]}}